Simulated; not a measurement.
{"formula": "Na3YPu2S6", "space_group": "C2/m", "property": "refractive index and optical absorption", "method": {"name": "r²SCAN by independent particles, moved to HSE06's gap, without excitons, local fields, phonons or spin–orbit coupling", "program": "dft", "known_error": "We have no test on magnets, and in our tests on 54 other crystals with direct gaps over 1.2 eV, it missed the refractive index measured below the gap by 3% on average."}, "notes": ["Spin–orbit coupling, which is left out, splits a partly filled f shell, and may change the gap and this spectrum markedly.", "The onsets share the error of HSE06's gap. We have no test on such magnets, and in our tests on four magnetic dioxides of actinides HSE06 missed the measured gap by 0.3 eV on average.", "The remaining notes are on the crystal's structure and ground state.", "A partly filled 5f shell has several states in r²SCAN, and a calculation can end in one that is up to 0.1 eV per atom above the lowest, with another gap and another ranking of the magnetic orders.", "r²SCAN puts the filled 5f levels of plutonium too high and the empty ones too low, so the real gap may be much wider than r²SCAN's.", "r²SCAN can choose the wrong magnetic order, or give one to a crystal that really has none."], "caution": "Some of these results are doubtful; see the notes after them.", "structure": {"cell": {"a": 7.048, "b": 12.124, "c": 6.999, "beta": 109.59}, "sites": [["Na", "2a", 0, 0, 0], ["Na", "4g", 0, 0.3336, 0], ["Y", "2d", 0, 0.5, 0.5], ["Pu", "4h", 0, 0.1669, 0.5], ["S", "4i", 0.2487, 0, 0.7291], ["S", "8j", 0.2406, 0.3359, 0.7307]], "relaxed_in": "r²SCAN", "starting_structure": "a calculated one from the Alexandria database"}, "values": {"refractive_index_at_long_wavelengths": 2.2, "electronic_permittivity": 4.85, "refractive_index_at_589_nm": 2.32, "refractive_index_at_589_nm_by_polarisation": {"nearly perpendicular to the ab plane": 2.13, "at 6° from a": 2.39, "along b": 2.44}, "birefringence_at_long_wavelengths": 0.217, "birefringence_at_589_nm": 0.308, "abbe_number": null, "onset_of_direct_absorption_at_1_per_μm_eV": 2.66, "onset_above_band_gap_eV": 0.65, "onset_of_direct_absorption_at_10_per_μm_eV": 2.82, "direct_absorption_at_589_nm_per_μm": 0, "efficiency_of_an_ideal_solar_cell_0.5_μm_thick_by_direct_absorption_percent": 7.6}, "ground_state": {"method": "r²SCAN", "program": "dft", "energy_above_hull_meV_per_atom": 0, "magnetic_order": "ferromagnetic", "kind_of_order_is_decided_in_this_method": false}, "notes_on_the_results": {"notes": ["Every transition is moved up by 1.75 eV, which makes the least direct gap 2.43 eV, as in HSE06. The band gap in HSE06 is 2.01 eV, and without phonons nothing is absorbed between the two.", "The transition across r²SCAN's least direct gap, at Γ, is forbidden or nearly so: its Kane energy 2|p|²/m is under 0.01 eV. The first transition at that point whose mean Kane energy is 1 eV or more lies 2.30 eV higher.", "The polarisations' onsets lie close together: their spread, from where one reaches 1 per μm to where all do, is 0.03 eV.", "Up to 9 eV, the mean ε₂, smoothed by 0.1 eV, has peaks of 1.1 at 2.9 eV, 2.3 at 4.9 eV, 5.6 at 6.1 eV and 5.1 at 7.0 eV.", "The mean index rises by 0.1627 from 656 to 486 nm, for an Abbe number of 8.1, which doesn't count, since the crystal absorbs at or near those wavelengths.", "Sunlight (AM1.5G) offers 14.4 mA/cm² above the band gap of 2.01 eV, of which a film 500 nm thick on a mirror, with no reflection at its front, absorbs 4.9 by direct transitions. With only the radiative loss of a perfect absorber with that gap, a film's efficiency would be 7.6%. With so indirect a gap a real film also absorbs with a phonon's help, as silicon does, and could be far more efficient. That is as uncertain as the absorption near the edge.", "The shift exceeds the gap that it corrects, so the strength of the absorption near the edge is uncertain. Where that absorption is strong, the index is uncertain too, even at long wavelengths. In a magnet one shift for all transitions is crude, and those within an ion's own shell, which colour many such crystals, are missing. With Pu, spin–orbit coupling could lower the edge by anything from almost nothing to about 1.2 eV, and no value from this spectrum is corrected for that. If p, d or f levels of Pu form a band edge, spin–orbit coupling mixes them, which can brighten a weak or forbidden transition, though not one that parity forbids. r²SCAN misplaces the f levels of Pu, so the transitions from or to them are unreliable.", "The remaining notes are on the crystal's structure and ground state.", "The ground state's moments on plutonium are the spins alone, without the orbital moments that spin–orbit coupling brings. The real moments on plutonium, and their order, may be quite different, or they may vanish.", "The magnetic order is undecided, since the lowest states are too close to rank with confidence.", "The gap depends on the order: in r²SCAN and on the same k-points, another state, with opposed spins and no net moment, has a gap that is 0.23 eV wider."]}, "run_times": {"this_property": ["HSE06 single point with band energies, 2 runs (12 atoms, 3×3×3 k-mesh, bands at 5 k-points, spin-polarised): 4.7 to 7.2 min each on 16 vCPUs (Intel Xeon).", "PBEsol+U single point, 2 runs (12 atoms, 12 k-points, spin-polarised): 8 to 24 s each on 4 vCPUs (Intel Xeon).", "PBEsol+U search for the lowest filling of the orbitals (12 atoms, 12 k-points, spin-polarised, light settings): 79 s on 4 vCPUs (Intel Xeon).", "r²SCAN single point with independent-particle optics, 2 runs (12 atoms, 160 k-points, spin-polarised): 46 s (1 k-point for the optics, 47 empty bands) and 6.9 min (82 empty bands, k·p interpolation between the k-points) on 16 vCPUs (Intel Xeon).", "Together these used 5.3 vCPU-hours."]}}